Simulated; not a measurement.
{"material": "amorphous SiO₂/largely crystalline HfO₂ with an oxide layer of 50% Mg and 50% Nb, at 10.9×10¹⁴ cations/cm²", "family": "thinner and thicker dipole layers between amorphous silica and largely crystalline hafnia", "design": {"dopant": "Mg", "codopant": "Nb", "share": 50, "cations": 12}, "added_cations_1e14_per_cm2": {"Mg": 5.44, "Nb": 5.44}, "method": "Learned potentials made this structure. NEP89 quenched the two films, and PET-MAD relaxed them, and then, with every mass set to 25 u, melted the middle of the stack at 5000 K, held it at 3200 K for 4.5 ps, cooled it to 1400 K in 9 ps and then to 100 K, and relaxed it. r²SCAN at 500 eV (PAW, Γ point, dipole correction) then relaxed it for up to 12 steps, towards 0.12 eV/Å. Atoms tagged 0 stayed where the potentials put them, and those tagged 2 moved as one body. The undoped stacks' and crystalline oxides' values were calculated beforehand in the DFT code, with the same PAW files. A threshold shift is the vacuum step of a blank, which is the same stack with a layer of HfO₂, less this stack's. The blank's layer has as many cations as this one. What HSE06 adds to the blank is taken from a blank with eight. No cell was tested for whether bonds still join the silica to the hafnia.", "check_against_measurements": "At this dose the method failed its check. With La, Al and Y, mean shifts from the blank were 0.37 V off, where predicting no shift gives 0.29, though the three came out in the measured order. From the stack with no layer, which wasn't the check's zero, they were 0.20 V off. The measured values were interpolated or scaled from other doses, and the other elements and quantities are unchecked at this one. Measured with Mg alone, in other stacks: −0.2 V (Ritzenthaler et al., ICICDT 2015) and −0.5 V (Sato et al., VLSI Symposium 2008), both at unknown doses. No measured shift was compared for Nb.", "limits": "There is no silicon channel, gate metal or fixed charge, and the layer was put at the interface by hand. The potentials have no explicit long-range electrostatics. PET-MAD's energies favour large dipoles more than r²SCAN's do, so it probably exaggerates differences between layers. The slab's free faces can set its gap. The melt's height is fixed by an assumed volume for each oxide, which the added thickness mostly repeats.", "note": "This is one small glass. Its step scatters from glass to glass by 0.6 to 1.2 V, depending on the layer, so only the mean of many is a prediction. A state's shares are as the DFT code divides it among the atoms, and another division would give other shares.", "zero_of_the_shifts": "The blank only adds HfO₂ to HfO₂, which should shift nothing, yet its vacuum step lies 0.41 ± 0.05 V from that of the stack with no layer, for an unknown cause. So the zero of these shifts is unsure by about that much, and those from the blank were mostly more negative than the measured ones. This layer's mean shift is negative from the blank and positive from the stack with no layer, so the calculation doesn't show which way it moves a threshold.", "threshold_shift_of_all_cells_V": {"mean": -0.16, "standard_error": 0.075, "cells": 128, "mean_from_the_stack_with_no_layer": 0.25}, "r2SCAN": {"vacuum_step_hafnia_less_silica_eV": -1.419, "slab_gap_eV": 3.734, "highest_filled_state_shares": {"O": 0.95, "Si": 0.0, "Hf": 0.04, "Nb": 0.01, "Mg": 0.0}, "lowest_empty_state_shares": {"O": 0.31, "Si": 0.01, "Hf": 0.06, "Nb": 0.62, "Mg": 0.01}, "threshold_shift_V": 0.321, "largest_force_left_eV_per_angstrom": 0.093, "dopants": {"Mg": {"effective_coordination_number": 4.61, "oxygen_bond_angstrom": 2.046, "share_of_its_oxygens_on_Si": 0.36, "share_of_its_oxygens_on_Hf": 0.36}, "Nb": {"effective_coordination_number": 4.81, "oxygen_bond_angstrom": 1.922, "share_of_its_oxygens_on_Si": 0.21, "share_of_its_oxygens_on_Hf": 0.59}}, "Si_O_Si_bridges": 43, "oxygens_on_one_Si": 10, "O_O_bonds": 0}, "structure_from_the_learned_potentials": {"cell_angstrom": [10.5, 10.5, 31.0], "elements": "O O Si O Si Si Si O O O O Si O O O O O O O Si O Si O Si O Si Si O O Si O Si O O O O O Si O O Si O Si Si O O Si O O O O Si Si O O O Si O Si O O O O O O O O Si O Si Si O O O O O Hf O O Hf Hf Hf O O Hf O O O O O Hf O O Hf Hf Hf Hf O O O O O Hf O Hf O O O Hf O O O O O O O Hf Hf Hf Hf Hf O Hf Hf O O O O O O Hf O O Hf O O O Hf O O Hf O O O Nb O Mg O Mg O O O Mg O O Mg O O O O Nb Mg O O Nb O O O Nb Mg Nb O O O Nb O O", "tags": "101011100100100101101010100100100100001110111010000001001110011101100010112121111111211222211212121111211221211222221111112121111111211112211111111111111111111111111111111111111", "positions_angstrom": [[3.717, 1.514, 10.372], [4.858, 1.587, 7.956], [6.152, 6.052, 10.461], [4.294, 5.002, 7.034], [10.184, 6.014, 11.422], [2.891, 1.689, 11.751], [6.056, 7.196, 14.242], [9.667, 4.363, 6.439], [8.791, 8.791, 8.582], [1.513, 1.775, 14.391], [9.619, 6.216, 8.102], [8.195, 3.984, 7.059], [4.663, 6.449, 11.04], [8.882, 0.385, 5.487], [7.023, 5.058, 6.703], [1.213, 5.535, 11.663], [2.601, 3.229, 6.223], [0.059, 4.036, 13.444], [8.018, 2.334, 10.999], [2.325, 1.642, 6.323], [0.51, 8.868, 12.514], [7.65, 1.052, 6.333], [2.007, 0.694, 16.663], [9.894, 7.629, 8.838], [6.78, 8.055, 15.448], [5.708, 5.776, 7.291], [1.197, 8.036, 6.563], [9.759, 8.526, 14.884], [0.794, 8.129, 8.16], [0.125, 5.529, 7.008], [5.157, 8.995, 10.617], [8.999, 10.402, 8.588], [2.305, 1.253, 7.927], [0.009, 3.284, 17.101], [0.942, 1.291, 5.581], [7.701, 0.554, 7.885], [5.988, 5.991, 8.879], [3.509, 1.893, 8.833], [4.382, 0.691, 15.967], [7.121, 7.31, 10.933], [4.028, 7.832, 10.398], [0.524, 9.231, 5.71], [6.469, 8.712, 11.535], [1.472, 4.317, 12.747], [9.713, 6.623, 12.94], [8.339, 3.732, 8.656], [2.01, 9.411, 12.246], [3.242, 3.494, 8.843], [4.696, 9.592, 7.399], [5.389, 7.23, 6.629], [7.774, 2.646, 6.28], [4.857, 0.524, 6.698], [4.173, 8.086, 7.307], [6.764, 4.598, 10.816], [3.883, 7.493, 8.801], [3.593, 0.827, 5.714], [8.108, 3.808, 10.302], [10.192, 6.391, 20.737], [0.108, 7.831, 13.688], [1.544, 5.079, 7.668], [6.196, 0.616, 5.8], [9.292, 4.754, 10.931], [4.736, 9.388, 17.746], [10.092, 7.258, 10.398], [0.556, 6.672, 5.942], [9.32, 0.362, 10.101], [2.737, 8.367, 11.225], [10.387, 0.167, 6.067], [2.803, 8.039, 6.446], [2.924, 4.26, 7.438], [8.477, 0.797, 11.429], [10.269, 0.291, 7.678], [2.59, 2.72, 22.82], [8.492, 0.901, 22.633], [6.093, 4.406, 23.689], [3.032, 0.929, 21.058], [1.818, 6.153, 24.666], [5.035, 6.171, 22.082], [1.043, 5.777, 16.195], [1.657, 5.886, 20.774], [10.165, 5.184, 17.629], [3.653, 0.923, 17.988], [4.604, 2.701, 17.908], [8.486, 7.87, 22.708], [9.503, 0.904, 24.444], [7.485, 2.903, 20.988], [7.315, 2.684, 17.416], [6.091, 0.906, 23.696], [8.289, 2.654, 24.79], [3.148, 7.904, 24.627], [6.981, 6.159, 23.071], [2.285, 2.422, 18.911], [3.086, 4.288, 20.797], [1.818, 9.65, 24.669], [4.11, 7.896, 22.839], [6.982, 2.655, 23.071], [1.57, 2.584, 20.887], [8.287, 6.148, 24.786], [7.451, 6.106, 21.084], [2.548, 7.756, 17.073], [0.633, 4.299, 21.578], [10.019, 2.63, 20.176], [9.505, 4.405, 24.431], [2.606, 6.192, 22.746], [6.407, 2.496, 19.174], [3.144, 0.902, 24.617], [0.066, 2.646, 23.727], [5.149, 8.188, 19.924], [6.981, 9.656, 23.074], [8.47, 4.443, 22.746], [5.481, 4.341, 19.54], [8.287, 9.65, 24.797], [0.066, 6.152, 23.73], [0.065, 9.65, 23.739], [6.091, 7.906, 23.698], [0.778, 4.399, 25.504], [4.067, 4.384, 22.758], [4.085, 0.95, 22.779], [6.49, 9.68, 19.184], [9.163, 4.347, 20.799], [3.478, 4.219, 18.656], [8.714, 4.886, 18.947], [9.503, 7.904, 24.439], [8.862, 7.826, 20.696], [3.146, 4.406, 24.616], [6.349, 6.27, 17.53], [8.408, 3.216, 14.647], [2.526, 9.441, 22.759], [5.238, 0.806, 19.393], [9.738, 0.928, 15.724], [5.964, 6.297, 19.608], [4.99, 9.655, 22.314], [0.778, 0.904, 25.513], [9.233, 0.779, 20.596], [1.398, 5.165, 18.879], [7.564, 7.68, 19.135], [3.613, 4.985, 16.666], [1.817, 2.651, 24.664], [0.777, 7.899, 25.511], [7.478, 9.511, 21.05], [1.707, 9.841, 20.912], [3.882, 6.274, 19.034], [8.707, 5.87, 16.152], [0.613, 0.92, 21.556], [0.288, 1.443, 17.153], [1.873, 0.413, 11.669], [0.63, 7.868, 16.377], [6.842, 5.824, 14.092], [5.922, 9.777, 16.068], [1.496, 7.399, 14.403], [7.355, 10.067, 11.549], [6.002, 8.313, 13.05], [5.562, 5.182, 15.931], [2.557, 4.835, 13.887], [2.101, 3.086, 11.877], [10.071, 2.246, 14.04], [9.761, 7.431, 17.759], [3.862, 1.519, 13.061], [10.307, 0.561, 18.648], [4.565, 6.754, 14.845], [2.693, 6.007, 15.35], [8.719, 10.217, 14.536], [5.05, 2.658, 22.226], [5.633, 3.386, 15.224], [3.46, 8.175, 18.651], [9.186, 0.832, 12.874], [7.717, 0.847, 19.282], [2.362, 7.852, 20.49], [2.996, 0.794, 14.622], [8.731, 5.129, 14.243], [7.896, 7.406, 17.108], [2.542, 9.878, 19.032], [6.992, 0.548, 15.024], [7.416, 9.341, 17.386], [7.064, 2.374, 15.577], [2.75, 9.633, 13.723], [10.171, 9.33, 20.598]]}, "structure_after_r2SCAN": {"cell_angstrom": [10.5, 10.5, 31.0], "elements": "O O Si O Si Si Si O O O O Si O O O O O O O Si O Si O Si O Si Si O O Si O Si O O O O O Si O O Si O Si Si O O Si O O O O Si Si O O O Si O Si O O O O O O O O Si O Si Si O O O O O Hf O O Hf Hf Hf O O Hf O O O O O Hf O O Hf Hf Hf Hf O O O O O Hf O Hf O O O Hf O O O O O O O Hf Hf Hf Hf Hf O Hf Hf O O O O O O Hf O O Hf O O O Hf O O Hf O O O Nb O Mg O Mg O O O Mg O O Mg O O O O Nb Mg O O Nb O O O Nb Mg Nb O O O Nb O O", "tags": "101011100100100101101010100100100100001110111010000001001110011101100010112121111111211222211212121111211221211222221111112121111111211112211111111111111111111111111111111111111", "positions_angstrom": [[3.727, 1.42, 10.33], [4.858, 1.587, 7.956], [6.141, 5.998, 10.455], [4.294, 5.002, 7.034], [10.174, 5.923, 11.339], [2.867, 1.55, 11.685], [6.088, 6.942, 14.034], [9.667, 4.363, 6.439], [8.791, 8.791, 8.582], [1.596, 1.675, 14.463], [9.619, 6.216, 8.102], [8.195, 3.984, 7.059], [4.657, 6.396, 11.035], [8.882, 0.385, 5.487], [7.023, 5.058, 6.703], [1.19, 5.39, 11.51], [2.601, 3.229, 6.223], [0.066, 3.879, 13.33], [7.967, 2.271, 10.978], [2.325, 1.642, 6.323], [0.469, 8.761, 12.498], [7.65, 1.052, 6.333], [2.084, 0.184, 16.458], [9.894, 7.629, 8.838], [6.891, 7.709, 15.234], [5.708, 5.776, 7.291], [1.197, 8.036, 6.563], [9.778, 8.289, 14.85], [0.794, 8.129, 8.16], [0.125, 5.529, 7.008], [5.124, 8.953, 10.621], [8.999, 10.402, 8.588], [2.305, 1.253, 7.927], [0.094, 2.938, 16.837], [0.942, 1.291, 5.581], [7.701, 0.554, 7.885], [5.988, 5.991, 8.879], [3.509, 1.893, 8.833], [4.48, 0.372, 15.809], [7.123, 7.259, 10.885], [4.016, 7.773, 10.394], [0.524, 9.231, 5.71], [6.464, 8.657, 11.485], [1.459, 4.178, 12.598], [9.73, 6.478, 12.862], [8.339, 3.732, 8.656], [1.964, 9.292, 12.183], [3.242, 3.494, 8.843], [4.696, 9.592, 7.399], [5.389, 7.23, 6.629], [7.774, 2.646, 6.28], [4.857, 0.524, 6.698], [4.173, 8.086, 7.307], [6.708, 4.522, 10.781], [3.883, 7.493, 8.801], [3.593, 0.827, 5.714], [8.057, 3.744, 10.285], [10.262, 5.946, 20.469], [0.128, 7.651, 13.629], [1.544, 5.079, 7.668], [6.196, 0.616, 5.8], [9.231, 4.686, 10.917], [4.812, 8.975, 17.505], [10.085, 7.217, 10.383], [0.556, 6.672, 5.942], [9.344, 0.354, 10.085], [2.68, 8.245, 11.169], [10.387, 0.167, 6.067], [2.803, 8.039, 6.446], [2.924, 4.26, 7.438], [8.471, 0.743, 11.398], [10.269, 0.291, 7.678], [2.644, 2.242, 22.519], [8.536, 0.454, 22.331], [6.141, 3.941, 23.383], [3.076, 0.48, 20.72], [1.866, 5.687, 24.36], [5.084, 5.702, 21.79], [1.092, 5.496, 15.992], [1.706, 5.435, 20.52], [10.237, 4.804, 17.37], [3.701, 0.476, 17.81], [4.62, 2.264, 17.691], [8.547, 7.404, 22.401], [9.551, 0.438, 24.137], [7.513, 2.506, 20.712], [7.324, 2.305, 17.172], [6.139, 0.44, 23.39], [8.337, 2.188, 24.484], [3.196, 7.439, 24.321], [7.029, 5.693, 22.764], [2.251, 1.977, 18.584], [3.126, 3.815, 20.498], [1.866, 9.184, 24.363], [4.159, 7.431, 22.523], [7.03, 2.189, 22.765], [1.598, 2.129, 20.602], [8.335, 5.682, 24.48], [7.509, 5.665, 20.778], [2.67, 7.336, 16.841], [0.679, 3.844, 21.306], [10.052, 2.174, 19.921], [9.553, 3.939, 24.124], [2.659, 5.715, 22.459], [6.438, 2.071, 18.924], [3.192, 0.436, 24.31], [0.115, 2.18, 23.421], [5.228, 7.738, 19.652], [7.03, 9.19, 22.768], [8.516, 3.999, 22.45], [5.534, 3.914, 19.257], [8.335, 9.184, 24.49], [0.114, 5.686, 23.424], [0.113, 9.184, 23.433], [6.139, 7.44, 23.391], [0.826, 3.934, 25.197], [4.123, 3.911, 22.455], [4.126, 0.482, 22.469], [6.563, 9.268, 18.913], [9.206, 3.905, 20.513], [3.51, 3.803, 18.369], [8.768, 4.48, 18.671], [9.551, 7.439, 24.133], [8.921, 7.363, 20.381], [3.194, 3.94, 24.309], [6.429, 5.875, 17.216], [8.409, 2.969, 14.468], [2.594, 9.016, 22.473], [5.299, 0.371, 19.163], [9.802, 0.659, 15.569], [6.046, 5.839, 19.279], [5.049, 9.189, 21.997], [0.826, 0.439, 25.206], [9.304, 0.295, 20.308], [1.466, 4.747, 18.614], [7.608, 7.272, 18.842], [3.661, 4.618, 16.402], [1.865, 2.185, 24.358], [0.825, 7.433, 25.205], [7.567, 9.062, 20.76], [1.75, 9.375, 20.641], [3.966, 5.83, 18.77], [8.795, 5.551, 15.885], [0.663, 0.459, 21.29], [0.431, 1.096, 16.95], [1.837, 0.285, 11.589], [0.71, 7.6, 16.277], [6.831, 5.556, 13.79], [5.991, 9.43, 15.824], [1.528, 7.203, 14.284], [7.354, 10.005, 11.499], [6.0, 8.191, 12.981], [5.591, 4.851, 15.603], [2.596, 4.681, 13.666], [2.04, 2.92, 11.751], [10.158, 2.078, 13.996], [9.83, 7.064, 17.599], [3.852, 1.365, 12.964], [10.393, 0.149, 18.387], [4.612, 6.519, 14.664], [2.75, 5.776, 15.194], [8.811, 9.984, 14.376], [5.098, 2.186, 21.912], [5.627, 3.03, 14.967], [3.573, 7.741, 18.444], [9.239, 0.726, 12.798], [7.769, 0.443, 19.037], [2.496, 7.393, 20.288], [3.057, 0.608, 14.54], [8.744, 4.869, 13.987], [7.986, 7.047, 16.848], [2.573, 9.389, 18.776], [7.048, 0.227, 14.796], [7.498, 9.004, 17.144], [7.078, 2.051, 15.332], [2.75, 9.478, 13.622], [10.245, 8.856, 20.303]]}, "run_times": ["melt and quench of 2 cells with the learned potential PET-MAD, 64 runs (177 atoms): 2,523 to 6,088 s each on 4 vCPUs (AMD EPYC, Intel Xeon).", "r²SCAN relaxation, 128 runs (177 atoms): 108 to 919 s each on 16 vCPUs (AMD EPYC, Intel Xeon).", "HSE06 single point, 4 runs (177 atoms): 481 to 632 s each on 16 vCPUs (AMD EPYC)."]}